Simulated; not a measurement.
{"series": "ZrO2 with 2 Lu on cation sites and 1 anion vacancy, in a cell of 32 formula units, as a (001) film", "what_changes": "the strain", "about": "These values are gathered from the members' own records, and the series may have further members that aren't given here. A pair of members is compared in the methods that have both. The methods disagree on it if two put it in opposite orders, each by more than any stated margin, and it's otherwise too close to tell if one is within that margin. Signs are counted likewise. A percentage is null where the mean size is within the margin. Agreement between methods doesn't show that they're right.", "quantities": [{"quantity": "the monoclinic (P2₁/c) phase's energy over that of the polar phase in the film's named orientation, in meV per formula unit", "methods_and_checks": ["DFT, from structures that the learned potential PET-MAD proposed. Each semilocal functional has its own relaxations, and any other method is a single point on those of r²SCAN+rVV10. A film is a bulk cell, strained from its own composition's stress-free polar phase. This phase takes its lowest orientation on that plane in r²SCAN+rVV10, while the polar one that it's set against isn't turned. The other methods mostly keep that orientation, which needn't be their lowest. The nearest checks against measurements follow, for r²SCAN+rVV10. The tetragonal phase's energy over the monoclinic's at 0 K, against the heats of that change in hot HfO2 and ZrO2: 28% too high on 2 values (mark 30%); the change is 98% off. This missed our marks. Whether the dopants with which one lab found a high remanent polarisation (Y, La, Sr, Ba, Nd, Sm and Er) favour polar over monoclinic HfO2, at 6.25%, more than those with a low one (Al, Ga, In, Mg, Co and Ni): 42 of 42 pairs go the right way. This met our marks. The order within either group wasn't tested. Which way HfO2's phases move with more Y, Sr, Ba, Mg or Ce, against experiment: 5 of 6 go the right way. This met our marks. The wrong one is Mg's."], "members": [{"member": "-2%", "r²SCAN+rVV10": -19.2, "r²SCAN": -33.5, "PBEsol": -34.0, "LDA": -20.5, "HSE06": -40.8}, {"member": "0%", "r²SCAN+rVV10": -24.9, "r²SCAN": -38.1, "PBEsol": -41.2, "LDA": -29.6, "HSE06": -47.4}, {"member": "2%", "r²SCAN+rVV10": -59.9, "r²SCAN": -75.6, "PBEsol": -77.1, "LDA": -66.0, "HSE06": -91.7}], "agreement": {"margin": 2.0, "all methods": {"on_each_member's_sign": {"agree": 3, "disagree": 0}, "on_each_pair's_order": {"agree": 3, "disagree": 0}}, "r²SCAN against r²SCAN+rVV10": {"on_each_member's_sign": {"agree": 3, "disagree": 0}, "on_each_pair's_order": {"agree": 3, "disagree": 0}, "mean_difference": -14.4, "mean_absolute_difference_as_percent_of_the_mean_size": 41.5, "mean_absolute_difference_in_changes_between_members_as_percent_of_their_mean_size": 6.1}, "PBEsol against r²SCAN+rVV10": {"on_each_member's_sign": {"agree": 3, "disagree": 0}, "on_each_pair's_order": {"agree": 3, "disagree": 0}, "mean_difference": -16.1, "mean_absolute_difference_as_percent_of_the_mean_size": 46.4, "mean_absolute_difference_in_changes_between_members_as_percent_of_their_mean_size": 5.9}, "LDA against r²SCAN+rVV10": {"on_each_member's_sign": {"agree": 3, "disagree": 0}, "on_each_pair's_order": {"agree": 3, "disagree": 0}, "mean_difference": -4.03, "mean_absolute_difference_as_percent_of_the_mean_size": 11.6, "mean_absolute_difference_in_changes_between_members_as_percent_of_their_mean_size": 11.8}, "HSE06 against r²SCAN+rVV10": {"on_each_member's_sign": {"agree": 3, "disagree": 0}, "on_each_pair's_order": {"agree": 3, "disagree": 0}, "mean_difference": -25.3, "mean_absolute_difference_as_percent_of_the_mean_size": 73.0, "mean_absolute_difference_in_changes_between_members_as_percent_of_their_mean_size": 25.1}}}, {"quantity": "the tetragonal (P4₂/nmc) phase's energy over that of the polar phase in the film's named orientation, in meV per formula unit", "methods_and_checks": ["DFT, from structures that the learned potential PET-MAD proposed. Each semilocal functional has its own relaxations, and any other method is a single point on those of r²SCAN+rVV10. A film is a bulk cell, strained from its own composition's stress-free polar phase. This phase takes its lowest orientation on that plane in r²SCAN+rVV10, while the polar one that it's set against isn't turned. The other methods mostly keep that orientation, which needn't be their lowest. The nearest checks against measurements follow, for r²SCAN+rVV10. The tetragonal phase's energy over the monoclinic's at 0 K, against the heats of that change in hot HfO2 and ZrO2: 28% too high on 2 values (mark 30%); the change is 98% off. This missed our marks. Whether the dopants with which one lab found a high remanent polarisation (Y, La, Sr, Ba, Nd, Sm and Er) favour polar over monoclinic HfO2, at 6.25%, more than those with a low one (Al, Ga, In, Mg, Co and Ni): 42 of 42 pairs go the right way. This met our marks. The order within either group wasn't tested. Which way HfO2's phases move with more Y, Sr, Ba, Mg or Ce, against experiment: 5 of 6 go the right way. This met our marks. The wrong one is Mg's."], "members": [{"member": "-2%", "r²SCAN+rVV10": -9.8, "r²SCAN": -2.0, "PBEsol": -9.7, "LDA": -32.3, "HSE06": -3.8}, {"member": "0%", "r²SCAN+rVV10": 12.3, "r²SCAN": 16.8, "PBEsol": 14.2, "LDA": 0.7, "HSE06": 18.3}, {"member": "2%", "note": "No value, as the tetragonal phase distorted past our own limits for counting it as that phase."}], "agreement": {"margin": 2.0, "all methods": {"on_each_member's_sign": {"agree": 0, "disagree": 0, "too_close_to_tell": 2}, "on_each_pair's_order": {"agree": 1, "disagree": 0}}, "r²SCAN against r²SCAN+rVV10": {"on_each_member's_sign": {"agree": 1, "disagree": 0, "too_close_to_tell": 1}, "on_each_pair's_order": {"agree": 1, "disagree": 0}, "mean_difference": 6.15, "mean_absolute_difference_as_percent_of_the_mean_size": 55.7, "mean_absolute_difference_in_changes_between_members_as_percent_of_their_mean_size": 14.9}, "PBEsol against r²SCAN+rVV10": {"on_each_member's_sign": {"agree": 2, "disagree": 0}, "on_each_pair's_order": {"agree": 1, "disagree": 0}, "mean_difference": 1.0, "mean_absolute_difference_as_percent_of_the_mean_size": 9.0, "mean_absolute_difference_in_changes_between_members_as_percent_of_their_mean_size": 8.1}, "LDA against r²SCAN+rVV10": {"on_each_member's_sign": {"agree": 1, "disagree": 0, "too_close_to_tell": 1}, "on_each_pair's_order": {"agree": 1, "disagree": 0}, "mean_difference": -17.0, "mean_absolute_difference_as_percent_of_the_mean_size": 154.3, "mean_absolute_difference_in_changes_between_members_as_percent_of_their_mean_size": 49.3}, "HSE06 against r²SCAN+rVV10": {"on_each_member's_sign": {"agree": 2, "disagree": 0}, "on_each_pair's_order": {"agree": 1, "disagree": 0}, "mean_difference": 6.0, "mean_absolute_difference_as_percent_of_the_mean_size": 54.3, "mean_absolute_difference_in_changes_between_members_as_percent_of_their_mean_size": 0.0}}}, {"quantity": "the best-oriented polar phase's energy over that of the polar phase in the film's named orientation, in meV per formula unit", "methods_and_checks": ["DFT, from structures that the learned potential PET-MAD proposed. Each semilocal functional has its own relaxations, and any other method is a single point on those of r²SCAN+rVV10. A film is a bulk cell, strained from its own composition's stress-free polar phase. This phase takes its lowest orientation on that plane in r²SCAN+rVV10, while the polar one that it's set against isn't turned. The other methods mostly keep that orientation, which needn't be their lowest. The nearest checks against measurements follow, for r²SCAN+rVV10. The tetragonal phase's energy over the monoclinic's at 0 K, against the heats of that change in hot HfO2 and ZrO2: 28% too high on 2 values (mark 30%); the change is 98% off. This missed our marks. Whether the dopants with which one lab found a high remanent polarisation (Y, La, Sr, Ba, Nd, Sm and Er) favour polar over monoclinic HfO2, at 6.25%, more than those with a low one (Al, Ga, In, Mg, Co and Ni): 42 of 42 pairs go the right way. This met our marks. The order within either group wasn't tested. Which way HfO2's phases move with more Y, Sr, Ba, Mg or Ce, against experiment: 5 of 6 go the right way. This met our marks. The wrong one is Mg's."], "members": [{"member": "-2%", "r²SCAN+rVV10": -24.8, "r²SCAN": -23.8, "PBEsol": -23.7, "LDA": -25.6, "HSE06": -22.6}, {"member": "0%", "r²SCAN+rVV10": 0.0, "r²SCAN": 0.0, "PBEsol": 0.0, "LDA": 0.0, "HSE06": 0.0}, {"member": "2%", "r²SCAN+rVV10": -13.9, "r²SCAN": -13.9, "PBEsol": -13.0, "LDA": -12.7, "HSE06": -14.6}], "agreement": {"margin": 2.0, "all methods": {"on_each_member's_sign": {"agree": 2, "disagree": 0, "too_close_to_tell": 1}, "on_each_pair's_order": {"agree": 3, "disagree": 0}}, "r²SCAN against r²SCAN+rVV10": {"on_each_member's_sign": {"agree": 2, "disagree": 0, "too_close_to_tell": 1}, "on_each_pair's_order": {"agree": 3, "disagree": 0}, "mean_difference": 0.333, "mean_absolute_difference_as_percent_of_the_mean_size": 2.6, "mean_absolute_difference_in_changes_between_members_as_percent_of_their_mean_size": 4.0}, "PBEsol against r²SCAN+rVV10": {"on_each_member's_sign": {"agree": 2, "disagree": 0, "too_close_to_tell": 1}, "on_each_pair's_order": {"agree": 3, "disagree": 0}, "mean_difference": 0.667, "mean_absolute_difference_as_percent_of_the_mean_size": 5.2, "mean_absolute_difference_in_changes_between_members_as_percent_of_their_mean_size": 4.4}, "LDA against r²SCAN+rVV10": {"on_each_member's_sign": {"agree": 2, "disagree": 0, "too_close_to_tell": 1}, "on_each_pair's_order": {"agree": 3, "disagree": 0}, "mean_difference": 0.133, "mean_absolute_difference_as_percent_of_the_mean_size": 5.2, "mean_absolute_difference_in_changes_between_members_as_percent_of_their_mean_size": 8.1}, "HSE06 against r²SCAN+rVV10": {"on_each_member's_sign": {"agree": 2, "disagree": 0, "too_close_to_tell": 1}, "on_each_pair's_order": {"agree": 3, "disagree": 0}, "mean_difference": 0.5, "mean_absolute_difference_as_percent_of_the_mean_size": 7.5, "mean_absolute_difference_in_changes_between_members_as_percent_of_their_mean_size": 11.7}}}, {"quantity": "the polar phase's gap, in eV", "methods_and_checks": ["DFT, from structures that the learned potential PET-MAD proposed. Each semilocal functional has its own relaxations, and any other method is a single point on those of r²SCAN+rVV10. A film is a bulk cell, strained from its own composition's stress-free polar phase. The gap counts a defect's level. The nearest checks against measurements follow. The HSE06 gap, against a film of Hf0.5Zr0.5O2: 6% too high on 1 value (mark 10%). This met our marks."], "members": [{"member": "-2%", "r²SCAN+rVV10": 3.7, "r²SCAN": 3.78, "PBEsol": 3.31, "LDA": 3.29, "HSE06": 4.84}, {"member": "0%", "r²SCAN+rVV10": 3.73, "r²SCAN": 3.8, "PBEsol": 3.34, "LDA": 3.3, "HSE06": 4.85}, {"member": "2%", "r²SCAN+rVV10": 3.72, "r²SCAN": 3.81, "PBEsol": 3.34, "LDA": 3.29, "HSE06": 4.84}], "agreement": {"margin": 0.03, "all methods": {"on_each_member's_sign": {"agree": 3, "disagree": 0}, "on_each_pair's_order": {"agree": 0, "disagree": 0, "too_close_to_tell": 3}}, "r²SCAN against r²SCAN+rVV10": {"on_each_member's_sign": {"agree": 3, "disagree": 0}, "on_each_pair's_order": {"agree": 0, "disagree": 0, "too_close_to_tell": 3}, "mean_difference": 0.08, "mean_absolute_difference_as_percent_of_the_mean_size": 2.2, "mean_absolute_difference_in_changes_between_members_as_percent_of_their_mean_size": null}, "PBEsol against r²SCAN+rVV10": {"on_each_member's_sign": {"agree": 3, "disagree": 0}, "on_each_pair's_order": {"agree": 0, "disagree": 0, "too_close_to_tell": 3}, "mean_difference": -0.387, "mean_absolute_difference_as_percent_of_the_mean_size": 10.4, "mean_absolute_difference_in_changes_between_members_as_percent_of_their_mean_size": null}, "LDA against r²SCAN+rVV10": {"on_each_member's_sign": {"agree": 3, "disagree": 0}, "on_each_pair's_order": {"agree": 0, "disagree": 0, "too_close_to_tell": 3}, "mean_difference": -0.423, "mean_absolute_difference_as_percent_of_the_mean_size": 11.4, "mean_absolute_difference_in_changes_between_members_as_percent_of_their_mean_size": null}, "HSE06 against r²SCAN+rVV10": {"on_each_member's_sign": {"agree": 3, "disagree": 0}, "on_each_pair's_order": {"agree": 0, "disagree": 0, "too_close_to_tell": 3}, "mean_difference": 1.13, "mean_absolute_difference_as_percent_of_the_mean_size": 30.3, "mean_absolute_difference_in_changes_between_members_as_percent_of_their_mean_size": null}}}, {"quantity": "the barrier to uniform reversal by the tetragonal structure, in meV per formula unit", "methods_and_checks": ["DFT, from structures that the learned potential PET-MAD proposed. Each semilocal functional has its own relaxations, and any other method is a single point on those of r²SCAN+rVV10. A film is a bulk cell, strained from its own composition's stress-free polar phase. A barrier is its top over the starting state, so it leaves out the larger climb from any lower structure on the way. Barriers have no measured values. The nearest checks against measurements follow, for r²SCAN+rVV10. The steepest slope of a uniform reversal's energy against its polarisation, on the route where it's least, against the coercive fields along c of (111) HfO2 films with Ce, Y or Zr: 7.7 times as large on 5 values (mark 50%). This missed our marks. Films switch by nuclei and moving walls."], "members": [{"member": "-2%", "r²SCAN+rVV10": 31.1, "r²SCAN": 31.5, "PBEsol": 29.4, "LDA": 23.4, "HSE06": 29.8}, {"member": "0%", "r²SCAN+rVV10": 31.6, "r²SCAN": 31.4, "PBEsol": 31.8, "LDA": 28.0, "HSE06": 31.7}, {"member": "2%", "note": "Its own record lists a doubt. In PBEsol the band by the tetragonal structure falls into another phase, and has its top between two forms of that, so its top (26.5 meV per formula unit) isn't counted as this route's barrier.", "r²SCAN+rVV10": 32.4, "r²SCAN": 24.1, "LDA": 34.8, "HSE06": 33.8}], "agreement": {"margin": 2.0, "all methods": {"on_each_member's_sign": {"agree": 3, "disagree": 0}, "on_each_pair's_order": {"agree": 0, "disagree": 2, "too_close_to_tell": 1}}, "r²SCAN against r²SCAN+rVV10": {"on_each_member's_sign": {"agree": 3, "disagree": 0}, "on_each_pair's_order": {"agree": 0, "disagree": 0, "too_close_to_tell": 3}, "mean_difference": -2.7, "mean_absolute_difference_as_percent_of_the_mean_size": 9.4, "mean_absolute_difference_in_changes_between_members_as_percent_of_their_mean_size": null}, "LDA against r²SCAN+rVV10": {"on_each_member's_sign": {"agree": 3, "disagree": 0}, "on_each_pair's_order": {"agree": 0, "disagree": 0, "too_close_to_tell": 3}, "mean_difference": -2.97, "mean_absolute_difference_as_percent_of_the_mean_size": 14.4, "mean_absolute_difference_in_changes_between_members_as_percent_of_their_mean_size": null}, "HSE06 against r²SCAN+rVV10": {"on_each_member's_sign": {"agree": 3, "disagree": 0}, "on_each_pair's_order": {"agree": 0, "disagree": 0, "too_close_to_tell": 3}, "mean_difference": 0.0667, "mean_absolute_difference_as_percent_of_the_mean_size": 2.9, "mean_absolute_difference_in_changes_between_members_as_percent_of_their_mean_size": null}, "PBEsol against r²SCAN+rVV10": {"on_each_member's_sign": {"agree": 2, "disagree": 0}, "on_each_pair's_order": {"agree": 0, "disagree": 0, "too_close_to_tell": 1}, "mean_difference": -0.75, "mean_absolute_difference_as_percent_of_the_mean_size": 3.0, "mean_absolute_difference_in_changes_between_members_as_percent_of_their_mean_size": null}}}, {"quantity": "the barrier to uniform reversal across the cation planes, in meV per formula unit", "methods_and_checks": ["DFT, from structures that the learned potential PET-MAD proposed. Each semilocal functional has its own relaxations, and any other method is a single point on those of r²SCAN+rVV10. A film is a bulk cell, strained from its own composition's stress-free polar phase. A barrier is its top over the starting state, so it leaves out the larger climb from any lower structure on the way. Barriers have no measured values. The nearest checks against measurements follow, for r²SCAN+rVV10. The steepest slope of a uniform reversal's energy against its polarisation, on the route where it's least, against the coercive fields along c of (111) HfO2 films with Ce, Y or Zr: 7.7 times as large on 5 values (mark 50%). This missed our marks. Films switch by nuclei and moving walls."], "members": [{"member": "-2%", "r²SCAN+rVV10": 122.0, "r²SCAN": 132.4, "PBEsol": 122.9, "LDA": 122.8, "HSE06": 149.6}, {"member": "0%", "r²SCAN+rVV10": 138.8, "r²SCAN": 150.8, "PBEsol": 142.4, "LDA": 140.3, "HSE06": 171.2}, {"member": "2%", "r²SCAN+rVV10": 141.9, "r²SCAN": 159.6, "PBEsol": 144.2, "LDA": 132.7, "HSE06": 181.6}], "agreement": {"margin": 2.0, "all methods": {"on_each_member's_sign": {"agree": 3, "disagree": 0}, "on_each_pair's_order": {"agree": 2, "disagree": 1}}, "r²SCAN against r²SCAN+rVV10": {"on_each_member's_sign": {"agree": 3, "disagree": 0}, "on_each_pair's_order": {"agree": 3, "disagree": 0}, "mean_difference": 13.4, "mean_absolute_difference_as_percent_of_the_mean_size": 10.0, "mean_absolute_difference_in_changes_between_members_as_percent_of_their_mean_size": 36.7}, "PBEsol against r²SCAN+rVV10": {"on_each_member's_sign": {"agree": 3, "disagree": 0}, "on_each_pair's_order": {"agree": 2, "disagree": 0, "too_close_to_tell": 1}, "mean_difference": 2.27, "mean_absolute_difference_as_percent_of_the_mean_size": 1.7, "mean_absolute_difference_in_changes_between_members_as_percent_of_their_mean_size": 13.6}, "LDA against r²SCAN+rVV10": {"on_each_member's_sign": {"agree": 3, "disagree": 0}, "on_each_pair's_order": {"agree": 2, "disagree": 1}, "mean_difference": -2.3, "mean_absolute_difference_as_percent_of_the_mean_size": 2.9, "mean_absolute_difference_in_changes_between_members_as_percent_of_their_mean_size": 53.8}, "HSE06 against r²SCAN+rVV10": {"on_each_member's_sign": {"agree": 3, "disagree": 0}, "on_each_pair's_order": {"agree": 3, "disagree": 0}, "mean_difference": 33.2, "mean_absolute_difference_as_percent_of_the_mean_size": 24.8, "mean_absolute_difference_in_changes_between_members_as_percent_of_their_mean_size": 60.8}}}, {"quantity": "the barrier on the lowest free path found, in meV per formula unit", "methods_and_checks": ["DFT, from structures that the learned potential PET-MAD proposed. Each semilocal functional has its own relaxations, and any other method is a single point on those of r²SCAN+rVV10. A film is a bulk cell, strained from its own composition's stress-free polar phase. A barrier is its top over the starting state, so it leaves out the larger climb from any lower structure on the way. On a free path the rows of atoms needn't reverse in step, so its barrier depends on the cell's size. The main method is r²SCAN+rVV10. The other methods have only the saddle that is highest in the main one. Barriers have no measured values. The nearest checks against measurements follow, for r²SCAN+rVV10. The steepest slope of a uniform reversal's energy against its polarisation, on the route where it's least, against the coercive fields along c of (111) HfO2 films with Ce, Y or Zr: 7.7 times as large on 5 values (mark 50%). This missed our marks. Films switch by nuclei and moving walls."], "members": [{"member": "-2%", "r²SCAN+rVV10": 25.1, "r²SCAN": 26.2, "PBEsol": 23.6, "LDA": 16.8, "HSE06": 24.7}, {"member": "0%", "r²SCAN+rVV10": 28.3, "r²SCAN": 28.6, "PBEsol": 28.5, "LDA": 24.3, "HSE06": 28.7}, {"member": "2%", "note": "Its own record lists a doubt. In PET-MAD the free path passes through a structure 60 meV per formula unit below both polar states. The barrier that is given counts from the start, and the climb out of that structure is larger. The structure found as the free path's top lies no higher than an end of its path in HSE06 (2.6 meV per formula unit), so it's no top there, and isn't given as a barrier.", "r²SCAN+rVV10": 12.6, "r²SCAN": 7.5, "PBEsol": 10.9, "LDA": 18.1}], "agreement": {"margin": 2.0, "all methods": {"on_each_member's_sign": {"agree": 3, "disagree": 0}, "on_each_pair's_order": {"agree": 2, "disagree": 0, "too_close_to_tell": 1}}, "r²SCAN against r²SCAN+rVV10": {"on_each_member's_sign": {"agree": 3, "disagree": 0}, "on_each_pair's_order": {"agree": 3, "disagree": 0}, "mean_difference": -1.23, "mean_absolute_difference_as_percent_of_the_mean_size": 9.8, "mean_absolute_difference_in_changes_between_members_as_percent_of_their_mean_size": 39.5}, "PBEsol against r²SCAN+rVV10": {"on_each_member's_sign": {"agree": 3, "disagree": 0}, "on_each_pair's_order": {"agree": 3, "disagree": 0}, "mean_difference": -1.0, "mean_absolute_difference_as_percent_of_the_mean_size": 5.2, "mean_absolute_difference_in_changes_between_members_as_percent_of_their_mean_size": 12.1}, "LDA against r²SCAN+rVV10": {"on_each_member's_sign": {"agree": 3, "disagree": 0}, "on_each_pair's_order": {"agree": 2, "disagree": 0, "too_close_to_tell": 1}, "mean_difference": -2.27, "mean_absolute_difference_as_percent_of_the_mean_size": 27.0, "mean_absolute_difference_in_changes_between_members_as_percent_of_their_mean_size": 87.9}, "HSE06 against r²SCAN+rVV10": {"on_each_member's_sign": {"agree": 2, "disagree": 0}, "on_each_pair's_order": {"agree": 1, "disagree": 0}, "mean_difference": 0.0, "mean_absolute_difference_as_percent_of_the_mean_size": 1.5, "mean_absolute_difference_in_changes_between_members_as_percent_of_their_mean_size": 25.0}}}, {"quantity": "the polarisation that reverses by the tetragonal structure, in μC/cm²", "methods_and_checks": ["DFT, from structures that the learned potential PET-MAD proposed. Each semilocal functional has its own relaxations, and any other method is a single point on those of r²SCAN+rVV10. A film is a bulk cell, strained from its own composition's stress-free polar phase. The nearest checks against measurements follow, for r²SCAN+rVV10. The polarisation by the tetragonal route, against spontaneous ones inferred from Y-doped HfO2 films: 12% off on 3 values (mark 20%). This met our marks. That polarisation, against √3 times the remanent one of (111) HfO2 films with Ce, Y or Zr: 2.1 times as large on 5 values (mark 20%); the changes are 46% off; 2 of 2 go the right way. This missed our marks. A remanent value counts only the part of a film that is polar and switches."], "members": [{"member": "-2%", "r²SCAN+rVV10": 54.7, "r²SCAN": 53.4, "PBEsol": 55.1, "LDA": 55.5}, {"member": "0%", "r²SCAN+rVV10": 48.9, "r²SCAN": 47.1, "PBEsol": 49.6, "LDA": 51.2}, {"member": "2%", "r²SCAN+rVV10": 41.8, "r²SCAN": 39.2, "PBEsol": 42.8, "LDA": 46.2}], "agreement": {"margin": 0.3, "all methods": {"on_each_member's_sign": {"agree": 3, "disagree": 0}, "on_each_pair's_order": {"agree": 3, "disagree": 0}}, "r²SCAN against r²SCAN+rVV10": {"on_each_member's_sign": {"agree": 3, "disagree": 0}, "on_each_pair's_order": {"agree": 3, "disagree": 0}, "mean_difference": -1.9, "mean_absolute_difference_as_percent_of_the_mean_size": 3.9, "mean_absolute_difference_in_changes_between_members_as_percent_of_their_mean_size": 10.1}, "PBEsol against r²SCAN+rVV10": {"on_each_member's_sign": {"agree": 3, "disagree": 0}, "on_each_pair's_order": {"agree": 3, "disagree": 0}, "mean_difference": 0.7, "mean_absolute_difference_as_percent_of_the_mean_size": 1.4, "mean_absolute_difference_in_changes_between_members_as_percent_of_their_mean_size": 4.7}, "LDA against r²SCAN+rVV10": {"on_each_member's_sign": {"agree": 3, "disagree": 0}, "on_each_pair's_order": {"agree": 3, "disagree": 0}, "mean_difference": 2.5, "mean_absolute_difference_as_percent_of_the_mean_size": 5.2, "mean_absolute_difference_in_changes_between_members_as_percent_of_their_mean_size": 27.9}}}, {"quantity": "the polarisation that reverses across the cation planes, in μC/cm²", "methods_and_checks": ["DFT, from structures that the learned potential PET-MAD proposed. Each semilocal functional has its own relaxations, and any other method is a single point on those of r²SCAN+rVV10. A film is a bulk cell, strained from its own composition's stress-free polar phase. The nearest checks against measurements follow, for r²SCAN+rVV10. The polarisation by the tetragonal route, against spontaneous ones inferred from Y-doped HfO2 films: 12% off on 3 values (mark 20%). This met our marks. That polarisation, against √3 times the remanent one of (111) HfO2 films with Ce, Y or Zr: 2.1 times as large on 5 values (mark 20%); the changes are 46% off; 2 of 2 go the right way. This missed our marks. A remanent value counts only the part of a film that is polar and switches."], "members": [{"member": "-2%", "r²SCAN+rVV10": 65.3, "r²SCAN": 66.0, "PBEsol": 65.5, "LDA": 67.0}, {"member": "0%", "r²SCAN+rVV10": 66.3, "r²SCAN": 67.5, "PBEsol": 66.2, "LDA": 66.4}, {"member": "2%", "r²SCAN+rVV10": 68.9, "r²SCAN": 71.0, "PBEsol": 68.5, "LDA": 66.9}], "agreement": {"margin": 0.3, "all methods": {"on_each_member's_sign": {"agree": 3, "disagree": 0}, "on_each_pair's_order": {"agree": 1, "disagree": 1, "too_close_to_tell": 1}}, "r²SCAN against r²SCAN+rVV10": {"on_each_member's_sign": {"agree": 3, "disagree": 0}, "on_each_pair's_order": {"agree": 3, "disagree": 0}, "mean_difference": 1.33, "mean_absolute_difference_as_percent_of_the_mean_size": 2.0, "mean_absolute_difference_in_changes_between_members_as_percent_of_their_mean_size": 38.9}, "PBEsol against r²SCAN+rVV10": {"on_each_member's_sign": {"agree": 3, "disagree": 0}, "on_each_pair's_order": {"agree": 3, "disagree": 0}, "mean_difference": -0.1, "mean_absolute_difference_as_percent_of_the_mean_size": 0.3, "mean_absolute_difference_in_changes_between_members_as_percent_of_their_mean_size": 16.7}, "LDA against r²SCAN+rVV10": {"on_each_member's_sign": {"agree": 3, "disagree": 0}, "on_each_pair's_order": {"agree": 1, "disagree": 1, "too_close_to_tell": 1}, "mean_difference": -0.0667, "mean_absolute_difference_as_percent_of_the_mean_size": 1.9, "mean_absolute_difference_in_changes_between_members_as_percent_of_their_mean_size": 102.8}}}]}